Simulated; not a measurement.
{"material": "amorphous Nb₀.₇Al₀.₃O₂.₂ on monolayer WSe₂", "family": "amorphous insulators on monolayer channels", "design": {"channel": "WSe2", "host": "Nb", "guest": "Al", "share": 0.3, "nitrogen": 0}, "what": "one periodic stack of amorphous Nb₀.₇Al₀.₃O₂.₂ and monolayer WSe₂, with two interfaces", "formula": "Al12Nb28W12H8O92Se24", "method": "A stack is periodic, with one perfect trigonal prismatic sheet of 12 formula units between the two faces of a film of the insulator. The film was melted and quenched alone by the learned potential PET-MAD, with every mass set to 25 u, and four hydrogens on each face, which extra anions balance (two H₂O in an oxide). Restraints kept it within 21 Å, the anions apart, and each hydrogen on an anion near its face. That potential, with D3's dispersion, laid the sheet on the film and set the stack's height. Then r²SCAN+rVV10 relaxed its atoms for up to about eight steps at Γ, and r²SCAN at one other k-point lined up the sheet and the film's middle by the potentials at their atoms. The insulator's edges are medians over 6 cells of the glass alone, which PET-MAD quenched and r²SCAN relaxed. They are from PBE0 with 1/ε∞ of exact exchange, in one snapshot of PET-MAD's zero-point and 300 K vibrations. The sheet is cut from the 2H crystal, as r²SCAN+rVV10 relaxes that. Its edges are the free sheet's in HSE06, each moved as spin–orbit coupling moves r²SCAN's. The code is our DFT code, but for the crystal, the spin–orbit shifts and the glass's ε∞, which are VASP's.", "check_against_measurements": {"summary": "This method failed its check, against 20 barriers for holes by photoemission on MoS₂ and WS₂ of one or more layers. A change of insulator was 1.31 eV off (root mean square), where 0.5 was allowed and predicting no change gives 1.28. The values were 1.0 eV off, and the worst, one each of TiO₂ and ZnO, 2.5 eV. Three changes of channel on silica were 0.95 eV off, against 0.57. Six conduction edges by internal photoemission were from 0.4 eV too low to 1.4 eV too high. These figures are from before hydrogen was tethered to the anions in the melt. The channel's gap, which the barrier for electrons subtracts, is unchecked, as are the density, the permittivity and the bonds.", "properties": {}}, "caveats": ["The barriers rest on the dipoles of the film's faces, which the potential and the assumed amount of hydrogen set, and the standard errors leave that out. The potential feels no long-range field, and nothing keeps a film unpolarised. So a stack's barriers are for the film's middle, between faces whose own can differ by 2 eV. An insulator that is grown on a sheet may meet it quite differently, and its screening of the sheet's gap isn't included.", "A stack has a gap if r²SCAN gives it over 0.3 eV at its one k-point. The others are averaged in, and the mean is unsound if they are the majority.", "By our own rule, a cell is partly crystallised if its cations' strongest Bragg peak is over half a perfect crystal's. Glassy ones have 0.15 to 0.4 of it, and some lie between.", "The hybrid's gaps of these glasses can miss those of real films by about 2 eV either way. Silica's is 9.9 eV against a measured 8.9 (Afanas'ev and Stesmans, 2000).", "The quick quench leaves defects in some films, such as molecules of water, or silicon with under four anions."], "this_stack": {"electron_barrier_ev": 0.34, "hole_barrier_ev": 3.697, "r2scan_gap_at_one_k_point_ev": 1.652}, "mean_of_all_stacks": {"electron_barrier_ev": -0.098, "hole_barrier_ev": 4.133, "percent_with_a_gap": 100.0}, "partly_crystallised": false, "strongest_bragg_peak_of_the_cations": 0.277, "closest_pair_across_without_hydrogen": {"atoms": "Se–O", "angstrom": 2.85}, "hydrogens_on_no_anion": 0, "oxygens_with_two_or_more_hydrogens": 1, "quench_ps": 14.7, "structure_from_learned_potential": {"lattice_angstrom": [[11.424, 0.0, 0.0], [-5.712, 9.894, 0.0], [0.0, 0.0, 28.129]], "sites_fractional": [["W", 0.1725, 0.6931, 0.0579], ["Se", 0.8382, 0.36, 0.9982], ["Se", 0.8382, 0.3582, 0.1164], ["W", 0.3384, 0.0269, 0.0575], ["Se", 0.0059, 0.6951, 0.0003], ["Se", 0.005, 0.6928, 0.117], ["W", 0.1716, 0.1929, 0.0567], ["Se", 0.839, 0.8586, 0.9983], ["Se", 0.8359, 0.8584, 0.1158], ["W", 0.3381, 0.5261, 0.0567], ["Se", 0.005, 0.193, 0.9976], ["Se", 0.0049, 0.1929, 0.1154], ["W", 0.5061, 0.8595, 0.0569], ["Se", 0.1714, 0.5275, 0.9981], ["Se", 0.1718, 0.5253, 0.1163], ["W", 0.5046, 0.3592, 0.0569], ["Se", 0.1715, 0.0252, 0.9983], ["Se", 0.1726, 0.0286, 0.1167], ["W", 0.6707, 0.6913, 0.0568], ["Se", 0.3384, 0.3596, 0.9975], ["Se", 0.3375, 0.3594, 0.1154], ["W", 0.8385, 0.0263, 0.0566], ["Se", 0.5051, 0.6926, 0.9976], ["Se", 0.5049, 0.6924, 0.1159], ["W", 0.6714, 0.1924, 0.0569], ["Se", 0.3384, 0.8595, 0.9986], ["Se", 0.3398, 0.8605, 0.1161], ["W", 0.8378, 0.5254, 0.0577], ["Se", 0.5046, 0.1921, 0.9979], ["Se", 0.5053, 0.1935, 0.1162], ["W", 0.0059, 0.8614, 0.0584], ["Se", 0.6725, 0.5252, 0.9979], ["Se", 0.6706, 0.5255, 0.1163], ["W", 0.0051, 0.3596, 0.0569], ["Se", 0.672, 0.0261, 0.9974], ["Se", 0.6729, 0.0265, 0.1155], ["O", 0.8333, 0.702, 0.5579], ["O", 0.1231, 0.3677, 0.8863], ["Al", 0.9537, 0.715, 0.7691], ["O", 0.1991, 0.8747, 0.3388], ["Nb", 0.4414, 0.7438, 0.5979], ["O", 0.961, 0.8082, 0.8915], ["O", 0.0218, 0.4213, 0.4546], ["O", 0.2671, 0.7025, 0.8001], ["O", 0.5463, 0.6634, 0.569], ["O", 0.2273, 0.7973, 0.8855], ["Nb", 0.2296, 0.002, 0.2898], ["O", 0.3593, 0.7572, 0.226], ["O", 0.9385, 0.7744, 0.3687], ["O", 0.546, 0.8924, 0.6348], ["Al", 0.0448, 0.71, 0.8794], ["Al", 0.0925, 0.5806, 0.791], ["O", 0.8889, 0.5107, 0.4015], ["O", 0.0328, 0.6089, 0.7363], ["Nb", 0.3978, 0.5961, 0.7117], ["O", 0.6308, 0.7976, 0.457], ["O", 0.0088, 0.6585, 0.8202], ["Al", 0.1049, 0.6944, 0.581], ["O", 0.7825, 0.6219, 0.756], ["Nb", 0.0222, 0.0819, 0.2576], ["O", 0.8985, 0.0164, 0.2073], ["O", 0.3205, 0.5912, 0.4537], ["O", 0.6474, 0.9447, 0.3867], ["Nb", 0.5421, 0.0009, 0.5032], ["O", 0.6999, 0.0808, 0.4665], ["O", 0.1058, 0.2071, 0.4097], ["O", 0.1844, 0.2467, 0.238], ["O", 0.0637, 0.0145, 0.3201], ["O", 0.315, 0.7252, 0.3807], ["Nb", 0.6934, 0.1205, 0.6221], ["O", 0.5267, 0.784, 0.7336], ["O", 0.0843, 0.8395, 0.7302], ["Nb", 0.1487, 0.736, 0.6859], ["Al", 0.9178, 0.9133, 0.8513], ["Nb", 0.2291, 0.9798, 0.502], ["O", 0.8392, 0.9581, 0.2912], ["O", 0.8925, 0.0379, 0.4843], ["O", 0.2379, 0.462, 0.7356], ["Nb", 0.5121, 0.9451, 0.2718], ["O", 0.4402, 0.8888, 0.4462], ["O", 0.0403, 0.585, 0.6417], ["Nb", 0.421, 0.1289, 0.7115], ["O", 0.646, 0.4626, 0.562], ["Nb", 0.3588, 0.3483, 0.2691], ["O", 0.4059, 0.6002, 0.6459], ["O", 0.1193, 0.9824, 0.2378], ["O", 0.866, 0.224, 0.3845], ["O", 0.5207, 0.9381, 0.8516], ["Nb", 0.2039, 0.0139, 0.6324], ["Nb", 0.3587, 0.8814, 0.8185], ["O", 0.4447, 0.9812, 0.7572], ["O", 0.421, 0.0663, 0.5058], ["O", 0.7726, 0.0288, 0.6873], ["O", 0.546, 0.3015, 0.735], ["O", 0.4989, 0.8483, 0.5378], ["O", 0.2858, 0.7095, 0.6986], ["O", 0.5086, 0.5301, 0.7285], ["O", 0.8239, 0.0663, 0.5951], ["O", 0.1266, 0.7127, 0.4301], ["O", 0.7753, 0.8068, 0.6333], ["Nb", 0.954, 0.7086, 0.4236], ["Nb", 0.8298, 0.3474, 0.43], ["O", 0.6459, 0.5453, 0.6531], ["O", 0.0389, 0.1984, 0.7781], ["Nb", 0.477, 0.7335, 0.4201], ["O", 0.6096, 0.1064, 0.5666], ["Al", 0.7549, 0.9646, 0.4397], ["O", 0.1207, 0.4683, 0.3651], ["O", 0.5865, 0.1066, 0.6818], ["O", 0.2435, 0.0481, 0.571], ["O", 0.7641, 0.3675, 0.4882], ["Nb", 0.6748, 0.6283, 0.5935], ["O", 0.6265, 0.961, 0.2229], ["Al", 0.146, 0.9696, 0.7746], ["O", 0.7889, 0.4456, 0.6924], ["Nb", 0.3198, 0.8958, 0.3903], ["O", 0.9661, 0.5628, 0.5493], ["O", 0.0389, 0.4122, 0.8007], ["O", 0.1622, 0.8135, 0.5292], ["O", 0.2657, 0.7049, 0.5903], ["Al", 0.7439, 0.9069, 0.2374], ["O", 0.1747, 0.1155, 0.4945], ["O", 0.6694, 0.1128, 0.2977], ["Nb", 0.6773, 0.111, 0.3634], ["O", 0.2931, 0.9422, 0.6761], ["O", 0.6565, 0.242, 0.398], ["O", 0.4889, 0.6368, 0.3714], ["Nb", 0.8674, 0.9855, 0.6428], ["O", 0.0551, 0.043, 0.6487], ["Nb", 0.8047, 0.5315, 0.525], ["O", 0.2483, 0.956, 0.8193], ["Nb", 0.0046, 0.2284, 0.8414], ["O", 0.6429, 0.732, 0.2423], ["O", 0.8119, 0.2996, 0.6232], ["O", 0.2746, 0.1097, 0.7463], ["O", 0.8086, 0.6224, 0.467], ["Al", 0.6953, 0.9905, 0.8403], ["Al", 0.8868, 0.8917, 0.3427], ["Al", 0.0665, 0.3431, 0.7462], ["O", 0.7271, 0.7378, 0.3336], ["O", 0.6971, 0.0263, 0.7778], ["O", 0.0261, 0.087, 0.8646], ["Nb", 0.0906, 0.2908, 0.3537], ["O", 0.2566, 0.345, 0.33], ["O", 0.278, 0.9937, 0.4324], ["O", 0.9744, 0.3332, 0.6979], ["O", 0.9986, 0.2156, 0.2981], ["Nb", 0.0321, 0.0538, 0.4507], ["O", 0.5028, 0.8024, 0.3028], ["O", 0.3435, 0.1844, 0.2993], ["O", 0.368, 0.1775, 0.6553], ["O", 0.5301, 0.4769, 0.2982], ["O", 0.9807, 0.8781, 0.7993], ["Nb", 0.5992, 0.9663, 0.7247], ["O", 0.8809, 0.9591, 0.3998], ["Nb", 0.664, 0.4872, 0.7147], ["Al", 0.9185, 0.424, 0.667], ["O", 0.3641, 0.974, 0.2575], ["O", 0.7555, 0.8836, 0.8539], ["O", 0.4555, 0.3421, 0.2141], ["O", 0.8241, 0.1567, 0.857], ["Nb", 0.5691, 0.6581, 0.3033], ["O", 0.9816, 0.5648, 0.9133], ["O", 0.0341, 0.88, 0.459], ["O", 0.1038, 0.8167, 0.6232], ["O", 0.3616, 0.5291, 0.2593], ["Nb", 0.1633, 0.5652, 0.4226], ["O", 0.4681, 0.0082, 0.3525], ["H", 0.3914, 0.6927, 0.2237], ["H", 0.3494, 0.7825, 0.194], ["H", 0.5523, 0.3842, 0.2155], ["H", 0.2769, 0.5242, 0.2666], ["H", 0.1518, 0.3407, 0.9144], ["H", 0.9254, 0.7997, 0.9234], ["H", 0.9809, 0.487, 0.8999], ["H", 0.2545, 0.7482, 0.9063]]}, "structure_after_r2scan": {"lattice_angstrom": [[11.424, 0.0, 0.0], [-5.712, 9.894, 0.0], [0.0, 0.0, 28.129]], "sites_fractional": [["W", 0.1564, 0.7107, 0.058], ["Se", 0.8229, 0.3778, 0.9974], ["Se", 0.8223, 0.3771, 0.1164], ["W", 0.3223, 0.0451, 0.0577], ["Se", 0.9906, 0.7134, 0.9996], ["Se", 0.9887, 0.711, 0.1171], ["W", 0.1555, 0.2107, 0.0571], ["Se", 0.8234, 0.8773, 0.9973], ["Se", 0.8188, 0.8752, 0.1152], ["W", 0.3228, 0.5443, 0.0571], ["Se", 0.9892, 0.2111, 0.9975], ["Se", 0.9883, 0.21, 0.1164], ["W", 0.4909, 0.878, 0.0571], ["Se", 0.1567, 0.5451, 0.9982], ["Se", 0.1561, 0.5433, 0.1169], ["W", 0.4889, 0.3771, 0.0569], ["Se", 0.1562, 0.0444, 0.998], ["Se", 0.1561, 0.0458, 0.1174], ["W", 0.6547, 0.7089, 0.056], ["Se", 0.3219, 0.3775, 0.9975], ["Se", 0.3221, 0.3775, 0.1163], ["W", 0.8222, 0.0444, 0.0565], ["Se", 0.4884, 0.7108, 0.9972], ["Se", 0.4906, 0.7105, 0.1161], ["W", 0.656, 0.2111, 0.0566], ["Se", 0.3231, 0.878, 0.9989], ["Se", 0.3243, 0.8785, 0.1169], ["W", 0.8224, 0.5437, 0.0571], ["Se", 0.4881, 0.21, 0.9976], ["Se", 0.4902, 0.2118, 0.1165], ["W", 0.99, 0.8793, 0.058], ["Se", 0.656, 0.5425, 0.9971], ["Se", 0.6553, 0.5439, 0.1161], ["W", 0.9892, 0.3776, 0.057], ["Se", 0.6557, 0.0443, 0.997], ["Se", 0.6572, 0.0461, 0.1159], ["O", 0.8368, 0.6894, 0.5562], ["O", 0.1346, 0.3851, 0.8843], ["Al", 0.9665, 0.7242, 0.7698], ["O", 0.2076, 0.8637, 0.3386], ["Nb", 0.4494, 0.7428, 0.5949], ["O", 0.9772, 0.8226, 0.8909], ["O", 0.0296, 0.3776, 0.4492], ["O", 0.2803, 0.7135, 0.7981], ["O", 0.5526, 0.6611, 0.5656], ["O", 0.2439, 0.8114, 0.8838], ["Nb", 0.2394, 0.9854, 0.2874], ["O", 0.3552, 0.7264, 0.225], ["O", 0.9401, 0.7509, 0.3704], ["O", 0.5512, 0.8961, 0.6296], ["Al", 0.06, 0.7235, 0.8801], ["Al", 0.1048, 0.5903, 0.7913], ["O", 0.9288, 0.503, 0.4117], ["O", 0.0424, 0.616, 0.7368], ["Nb", 0.4106, 0.6026, 0.7111], ["O", 0.6191, 0.7936, 0.4543], ["O", 0.0244, 0.671, 0.8209], ["Al", 0.1082, 0.6865, 0.5827], ["O", 0.7953, 0.6288, 0.7561], ["Nb", 0.0226, 0.0562, 0.2598], ["O", 0.9044, 0.9854, 0.2088], ["O", 0.2966, 0.5751, 0.4528], ["O", 0.6456, 0.9397, 0.3815], ["Nb", 0.5436, 0.0007, 0.5009], ["O", 0.6972, 0.0868, 0.4595], ["O", 0.1026, 0.1826, 0.4093], ["O", 0.1758, 0.2296, 0.2415], ["O", 0.061, 0.9835, 0.3191], ["O", 0.3107, 0.7169, 0.3802], ["Nb", 0.7005, 0.1209, 0.6198], ["O", 0.5337, 0.7914, 0.7337], ["O", 0.0954, 0.8469, 0.7301], ["Nb", 0.1585, 0.7406, 0.6865], ["Al", 0.9319, 0.9253, 0.8512], ["Nb", 0.2225, 0.9707, 0.5038], ["O", 0.8366, 0.9279, 0.2915], ["O", 0.8773, 0.0289, 0.4811], ["O", 0.2494, 0.4657, 0.733], ["Nb", 0.5147, 0.9128, 0.2615], ["O", 0.4347, 0.8786, 0.4468], ["O", 0.047, 0.5859, 0.6418], ["Nb", 0.4327, 0.135, 0.7116], ["O", 0.6468, 0.4527, 0.5637], ["Nb", 0.3474, 0.3318, 0.2733], ["O", 0.4251, 0.6084, 0.6457], ["O", 0.129, 0.9682, 0.2366], ["O", 0.8638, 0.197, 0.3843], ["O", 0.5336, 0.9492, 0.8496], ["Nb", 0.2154, 0.0156, 0.6332], ["Nb", 0.3687, 0.8904, 0.8189], ["O", 0.4557, 0.9909, 0.7568], ["O", 0.4187, 0.0586, 0.5044], ["O", 0.7751, 0.0255, 0.6844], ["O", 0.5561, 0.3077, 0.7344], ["O", 0.5052, 0.8494, 0.5352], ["O", 0.2942, 0.7106, 0.6968], ["O", 0.5231, 0.5388, 0.7285], ["O", 0.8365, 0.0743, 0.5938], ["O", 0.1363, 0.7154, 0.4318], ["O", 0.7842, 0.8129, 0.6271], ["Nb", 0.9561, 0.6945, 0.4272], ["Nb", 0.8343, 0.3158, 0.434], ["O", 0.6639, 0.5572, 0.6534], ["O", 0.0486, 0.2059, 0.7778], ["Nb", 0.456, 0.7121, 0.4214], ["O", 0.6197, 0.1068, 0.5632], ["Al", 0.747, 0.9551, 0.4339], ["O", 0.1146, 0.4585, 0.3595], ["O", 0.5952, 0.1093, 0.6804], ["O", 0.2547, 0.0457, 0.5717], ["O", 0.7731, 0.3474, 0.4921], ["Nb", 0.6799, 0.6246, 0.5916], ["O", 0.6348, 0.9232, 0.2165], ["Al", 0.1565, 0.9793, 0.7738], ["O", 0.7988, 0.4492, 0.6927], ["Nb", 0.3155, 0.889, 0.3939], ["O", 0.971, 0.5545, 0.5495], ["O", 0.0519, 0.4219, 0.799], ["O", 0.1603, 0.8068, 0.5314], ["O", 0.2716, 0.6977, 0.5885], ["Al", 0.7487, 0.8699, 0.2366], ["O", 0.1535, 0.0936, 0.4997], ["O", 0.6499, 0.0812, 0.2936], ["Nb", 0.6663, 0.1008, 0.3591], ["O", 0.3035, 0.9453, 0.677], ["O", 0.6895, 0.2642, 0.3916], ["O", 0.4767, 0.6198, 0.373], ["Nb", 0.8772, 0.9889, 0.6407], ["O", 0.0636, 0.0417, 0.6479], ["Nb", 0.8041, 0.5107, 0.5265], ["O", 0.2613, 0.9684, 0.8177], ["Nb", 0.0182, 0.2392, 0.8414], ["O", 0.6458, 0.6967, 0.2463], ["O", 0.816, 0.3009, 0.6222], ["O", 0.2833, 0.1171, 0.7439], ["O", 0.8039, 0.5948, 0.4676], ["Al", 0.7088, 0.0025, 0.8395], ["Al", 0.8856, 0.8665, 0.3437], ["Al", 0.0772, 0.35, 0.7454], ["O", 0.7227, 0.7149, 0.3398], ["O", 0.7094, 0.0375, 0.7768], ["O", 0.0405, 0.0989, 0.8646], ["Nb", 0.0745, 0.2711, 0.3563], ["O", 0.243, 0.3246, 0.3325], ["O", 0.2645, 0.9841, 0.4343], ["O", 0.9827, 0.3355, 0.6969], ["O", 0.9886, 0.185, 0.3019], ["Nb", 0.0196, 0.0364, 0.4517], ["O", 0.5075, 0.7883, 0.3015], ["O", 0.3437, 0.1687, 0.2982], ["O", 0.3819, 0.1798, 0.6538], ["O", 0.52, 0.4527, 0.3051], ["O", 0.9919, 0.8877, 0.7988], ["Nb", 0.6087, 0.9743, 0.7247], ["O", 0.8757, 0.9372, 0.3997], ["Nb", 0.677, 0.4952, 0.7151], ["Al", 0.9247, 0.4245, 0.6662], ["O", 0.3705, 0.955, 0.2563], ["O", 0.7697, 0.8959, 0.8521], ["O", 0.4455, 0.3622, 0.2153], ["O", 0.8376, 0.1683, 0.8559], ["Nb", 0.5671, 0.6343, 0.3074], ["O", 0.0006, 0.5817, 0.915], ["O", 0.0226, 0.8619, 0.4624], ["O", 0.1166, 0.8177, 0.6237], ["O", 0.3546, 0.5215, 0.2686], ["Nb", 0.1383, 0.5456, 0.4181], ["O", 0.4726, 0.0284, 0.3654], ["H", 0.3588, 0.6423, 0.2307], ["H", 0.3175, 0.7245, 0.1941], ["H", 0.5411, 0.4223, 0.2107], ["H", 0.2851, 0.5238, 0.2876], ["H", 0.1627, 0.3618, 0.9135], ["H", 0.95, 0.8194, 0.9238], ["H", 0.0111, 0.5073, 0.9043], ["H", 0.2776, 0.7781, 0.9088]]}, "definitions": "The barrier for holes is the channel's valence edge less the insulator's, and that for electrons is the insulator's conduction edge less the channel's. By our own rule, the glass's valence edge passes over one filled level for every 20 anions, which in oxides usually puts it 0.2 to 0.7 eV under the highest, and with nitrogen can put it further. Its conduction edge passes over up to as many empty levels that are spread over fewer than ten atoms.", "run_times": ["r²SCAN and HSE06 on the channel in our DFT code, 2 runs (3 to 12 atoms): 24 to 45 s each on 16 vCPUs (AMD EPYC, Intel Xeon).", "melt, quench and vibrations of the glass with PET-MAD, 6 runs (96 atoms): 1,932 to 2,363 s each on 4 vCPUs (AMD EPYC).", "r²SCAN relaxation of the glass in our DFT code, 6 runs (96 atoms): 235 to 810 s each on 16 vCPUs (AMD EPYC, Intel Xeon).", "levels of the glass in our DFT code, once with HSE06 and twice with dielectric-dependent PBE0, 6 runs (96 atoms): 204 to 432 s each on 16 vCPUs (AMD EPYC, Intel Xeon).", "melt and quench of the film with PET-MAD, 16 runs (140 atoms): 1,590 to 2,674 s each on 4 vCPUs (AMD EPYC).", "relaxation of the sheet on the film with PET-MAD and D3, 16 runs (176 atoms): 447 to 1,049 s each on 4 vCPUs (AMD EPYC).", "r²SCAN+rVV10 relaxation of the stack in our DFT code, 16 runs (176 atoms): 77 to 198 s each on 16 vCPUs (AMD EPYC, Intel Xeon)."]}